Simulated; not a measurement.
{"formula": "MgAu4ZnAl2", "space_group": "R-3m", "property": "electric field gradients and quadrupole couplings", "method": {"name": "r²SCAN", "program": "dft", "known_error": "In our tests on 74 crystals, 83 quadrupole couplings of various elements lay typically 10% from the measured ones, and within 25% four times in five, though small ones can be far off."}, "notes": ["Spin–orbit coupling is left out, which can move the gradients at and beside Au. In our tests it moved some heavy elements' by next to nothing, and Bi's in Bi₂Se₃ by over half."], "caution": "Some of these results are doubtful; see the notes after them.", "values": {"sites": null}, "structure": {"cell": {"a": 4.51, "c": 22.135}, "sites": [["Mg", "3a", 0, 0, 0], ["Au", "6c", 0, 0, 0.1268], ["Au", "6c", 0, 0, 0.3778], ["Zn", "3b", 0, 0, 0.5], ["Al", "6c", 0, 0, 0.2513]], "relaxed_in": "r²SCAN", "starting_structure": "a calculated one from the Alexandria database"}, "ground_state": {"method": "r²SCAN", "program": "dft", "energy_above_hull_meV_per_atom": 60, "magnetic_order": "none"}, "notes_on_the_results": {"notes": ["The gradients are for atoms at rest. Vzz is the tensor's principal value of largest size, in 10²¹ V/m², and η its asymmetry. C_Q is the size of eQVzz/h, for ¹⁹⁷Au, which has spin 3/2 and Q = +547 mb (Stone, IAEA, INDC(NDS)-0833, 2021). A site's number counts its element's sites in the structure's order. None is given as a value, since a gradient at Au didn't settle.", "The gradient at Au1 didn't settle, since its Vzz of about +0.61 changes by 0.19 on a coarser mesh of k-points.", "The gradient at Au2 didn't settle, since its Vzz of about +0.01 changes by 0.11 on a coarser mesh of k-points.", "Vzz at other sites: Mg −0.05, Zn −0.25, Al +0.16.", "At another element's site that isn't called unsure, a coarser mesh of k-points may change the gradient by up to a quarter, or by 0.04 × 10²¹ V/m² where it is small."]}, "run_times": {"this_property": ["r²SCAN single point with electric field gradients (8 atoms, 2,916 k-points, 800 eV cutoff): 44 s on 16 vCPUs (Intel Xeon).", "r²SCAN single point with electric field gradients (8 atoms, 1,372 k-points, 800 eV cutoff): 47 s on 4 vCPUs (AMD EPYC).", "Together these used 15 vCPU-minutes."]}}